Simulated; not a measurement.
{"formula": "BiCuO3", "space_group": "Pnma", "property": "vacancy", "of": {"defect": "Bi vacancy", "ends_as": "another defect, in which one Cu atom has moved into the empty site", "charge": 0}, "method": {"name": "r²SCAN supercell, relaxed in a fixed cell", "program": "dft", "known_error": "In 25 pure metals the vacancy's energy was 0.3 eV from the measured one on average and up to 1.1 eV off, and five vacancies other than O's in compounds with a gap were 0.2 to 1.1 eV too low; no alloy or metallic compound was checked, and of magnetic compounds only two oxides, whose O vacancies were 0.3 and 0.9 eV too high."}, "notes": ["It is in a supercell of 80 atoms that repeats every 10.8 Å.", "In the compound the chemical potential of Bi is at most its element's, and wherever it is lower, the vacancy costs less by as much.", "Only the neutral defect was calculated, though in a crystal with a gap a charged one may cost less.", "The values leave out spin–orbit coupling.", "The remaining notes are on the crystal's structure and ground state.", "r²SCAN binds monovalent Cu in oxides too weakly against divalent Cu and the metal, by about 0.1 eV for each Cu atom in our test against measurement. So it makes Cu₂O unstable against CuO and Cu, though the real one is stable.", "r²SCAN puts Cu's and Ag's filled d levels too high, so such a compound's gap is typically 0.8 to 1.5 eV too narrow, and can close."], "caution": "The crystal's structure or ground state is in some doubt; see the notes after the results.", "values": {"formation_energy_with_its_atom_put_in_its_element_eV": 6.21, "the_same_with_no_atom_moved_eV": 8.46, "element_as": "rhombohedral Bi (space group R-3m)", "change_of_net_moment_muB": 1.0}, "structure": {"cell": {"a": 8.892, "b": 6.124, "c": 5.299}, "sites": [["Bi", "4c", 0.1832, 0.25, 0.5123], ["Cu", "4a", 0, 0, 0], ["O", "4c", 0.4266, 0.25, 0.6507], ["O", "8d", 0.1701, 0.4963, 0.8163]], "relaxed_in": "r²SCAN", "starting_structure": "a calculated one from the Alexandria database"}, "ground_state": {"method": "r²SCAN", "program": "dft", "energy_above_hull_meV_per_atom": 28, "magnetic_order": "none"}, "notes_on_the_results": {"notes": ["Relaxing moves the nearest atoms: 5 O by between 0.72 Å inwards and 0.44 Å outwards. That counts only the distance from the site, and the whole move is up to 1.14 Å. One Cu atom has left its own site and ends in the empty one. The distances that shorten by 0.4 Å or more, to under 3.6 Å, are 1 Cu–O from 3.38 to 1.86 Å, 1 Cu–O from 4.54 to 1.86 Å, 1 O–O from 2.64 to 1.28 Å, 1 Cu–O from 3.57 to 1.93 Å, 1 Cu–Cu from 5.18 to 3.23 Å, 1 Cu–Cu from 6.01 to 3.24 Å and 9 more, which may include new bonds. Further out, 1 Cu and 1 O move by 1.0 to 3.0 Å.", "The crystal's gap in r²SCAN is 0.81 eV, and the vacancy leaves no level deep in it, and no free electrons or holes. Its empty levels lie down to about 0.1 eV under the conduction band, and its filled levels lie up to about 0.1 eV above the valence band.", "A learned potential (PET-OMat) gave DFT its first guess. It also pushed the atoms around this vacancy to look for other minima, and the lowest that it reached in that way led DFT to a higher form. Four further starting structures for DFT had a new bond between two of the vacancy's anions. Those gave no clearly lower form. The potential also relaxed nearby atoms of other elements into the empty site. Only its lowest result was a further starting structure for DFT, with one Cu moved in from 3.2 Å away. That led to the lowest form. A form with the site still empty could persist behind a barrier, which wasn't calculated. Such a search can miss a still lower form. Also relaxed: the same site from a pushed guess, 0.70 eV higher (its largest move is O's 0.89 Å and its shortest new contact is O–O at 1.30 Å); the same site from a starting structure with bonded anions, 1.21 eV higher (its largest move is O's 1.45 Å and its shortest new contact is O–O at 1.30 Å); the same site from a starting structure with bonded anions, 1.37 eV higher (its largest move is O's 1.87 Å and its shortest new contact is O–O at 1.40 Å); the same site from a starting structure with bonded anions, 1.48 eV higher; the same site from its first guess, 1.71 eV higher. Part of that comparison is only on the relaxation's coarser k-points.", "The remaining notes are on the crystal's structure and ground state.", "The crystal's relaxation moved far from the starting structure."]}, "run_times": {"this_property": ["The learned potential PET-OMat, relaxations of a supercell with a vacancy (79 atoms, 1 defect position): 2.0 min on 16 vCPUs (Intel Xeon).", "r²SCAN relaxation in a fixed cell, 17 runs (16 k-points): from 89 s (79 atoms, 6 steps) to 10 min (79 atoms, spin-polarised, 8 steps) on 16 vCPUs, summing to 70 min.", "r²SCAN single point, 25 runs: from 13 s (20 atoms, 180 k-points) to 5.7 min (79 atoms, 16 k-points, spin-polarised) on 16 vCPUs, summing to 64 min.", "r²SCAN single point, 3 runs: from 17 s (20 atoms, 64 k-points) to 7.8 min (79 atoms, 16 k-points, spin-polarised) on 4 vCPUs, summing to 15 min.", "Together these used 37 vCPU-hours.", "Its runs, timed or not, include those on the perfect crystal, but not any shared ones behind its element's energy.", "Besides those, the learned potential PET-OMat, relaxations with an atom of another element moved into the empty site: 12 min on 16 vCPUs (AMD EPYC), for 64 vacancies at once."]}}